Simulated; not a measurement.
{"formula": "Hg2(H4TeO6)(H6TeO6)·2H2O", "space_group": "P-1", "property": "surface energy and band edges", "of": {"face": "(0 1 0)", "terminations": ["O, with H (out of HO) at 0.13 Å, H at 0.22 Å, O (out of HO) at 0.81 Å, O at 1.32 Å, H (out of HO) at 1.60 Å, H2Te at 1.70 Å, O (out of HO) at 1.85 Å and O at 2.07 Å beneath it as cut", "H (out of HO), with O (out of HO) at 0.25 Å, H (out of HO) at 1.03 Å, H at 1.18 Å, O (out of HO) at 1.69 Å and O at 2.55 Å beneath it as cut"]}, "method": {"name": "r²SCAN+rVV10 on a slab, with HSE06 for the band edges that are marked so", "program": "dft", "known_error": "In our tests on ten faces, ionisation energies were on average 0.4 eV off in HSE06 and 0.8 in r²SCAN, and up to 1.1 and 1.7 too low (MgO), and seven faces' affinities 0.3 and 0.4 eV off on average, and up to 0.9 and 1.2; the surface energy is untested."}, "notes": ["Layers, chains or molecules can stay where the learned potential left them, with forces under the limit, so the outer atoms' moves are unsure.", "The cut isn't flat, but goes round some atoms.", "The slab's two sides differ, so its energy and stress are their means, and any pair of numbers is in the order of the terminations.", "The slab is bare and stoichiometric. A learned potential (PET-OMat) chose its cut and starting positions, from which r²SCAN+rVV10 relaxed it, with its middle held. A reconstruction may have been missed.", "The values leave out spin–orbit coupling.", "The remaining notes are on the crystal's structure and ground state.", "The gap in r²SCAN+rVV10 is typically 20 to 30% too narrow, by our tests."], "caution": "Some of these results are doubtful; see the notes after them.", "values": {"mean_surface_energy_J_per_m2": null, "ionisation_energy_eV": [6.55, 5.59], "electron_affinity_eV": [3.08, 2.12], "ionisation_energy_hse06_eV": [6.97, 5.97], "electron_affinity_hse06_eV": [2.69, 1.69], "mean_tensile_surface_stress_averaged_over_directions_N_per_m": 0.4, "outer_atoms_move_out_from_slab_middle_A": [{"O": 0.03}, {"H": -1.29}]}, "structure": {"cell": {"a": 6.001, "b": 6.562, "c": 8.736, "alpha": 91.34, "beta": 106.55, "gamma": 95.31}, "sites": [["Hg", "2i", 0.321, 0.0544, 0.4014], ["H", "2i", 0.0783, 0.2606, 0.718], ["H", "2i", 0.1271, 0.7266, 0.7438], ["H", "2i", 0.1916, 0.3565, 1.014], ["H", "2i", 0.283, 0.4984, 0.3356], ["H", "2i", 0.3809, 0.6656, 0.1348], ["H", "2i", 0.4356, 1.0357, 0.0885], ["H", "2i", 0.4683, 0.5151, 0.7938], ["Te", "1a", 0, 0, 0], ["Te", "1g", 0, 0.5, 0.5], ["O", "2i", 0.026, 0.24, 0.6004], ["O", "2i", 0.038, 0.1241, 0.2017], ["O", "2i", 0.1103, 0.2556, 0.9248], ["O", "2i", 0.2133, 0.6352, 0.6926], ["O", "2i", 0.2672, 0.442, 0.4368], ["O", "2i", 0.3217, 0.9162, 0.0695], ["O", "2i", 0.3721, 0.5237, 0.1662]], "relaxed_in": "r²SCAN+rVV10", "starting_structure": "a calculated one from the Materials Project", "slab": {"atoms": 96, "thickness_A": 19.6, "surface_cell": {"a": 6.0, "b": 8.74, "gamma": 73.4}}}, "ground_state": {"method": "r²SCAN+rVV10", "program": "dft", "energy_above_hull_meV_per_atom": 19, "magnetic_order": "none"}, "notes_on_the_results": {"notes": ["Relaxed in a learned potential, the crystal would itself distort in this face's cell. That may have lowered the surface energy by up to 0.09 J/m², so it isn't given as a value. The slab's free planes may have distorted too, so its other values are less sure.", "Relaxing moves H atoms by up to 1.6 Å, so the values are of a face that has rearranged, and may no longer end as it was cut.", "Hydrogen atoms well under the face turn as it relaxes, so a thicker slab may have a lower surface energy, and a thinner slab gives 0.32 J/m².", "The cut breaks only long contacts and hydrogen bonds, 4.0 Hg–O (2.62 to 2.70 Å), 2.0 H–O (1.61 Å) and 9.9 H···O (1.72 to 1.80 Å) per nm², for the two new faces together.", "Another cut of this face, which the learned potential puts about as low or lower, wasn't calculated to the end or failed a check."]}, "run_times": {"this_property": ["The learned potential PET-OMat, first guess at the structure, which DFT may not use (32 atoms): 17 s on 4 vCPUs (AMD EPYC).", "The learned potential PET-OMat, screening and relaxations of candidate slabs, 3 runs (at most 128 atoms): from 11 min (1 face) to 24 min (13 faces) on 16 vCPUs, summing to 45 min.", "r²SCAN+rVV10 relaxation in a fixed cell, 8 runs (cell with vacuum): from 39 s (96 atoms, 6 k-points, 6 steps) to 80 s (160 atoms, 4 k-points, 11 steps) on 16 vCPUs (AMD EPYC), summing to 8.0 min.", "r²SCAN+rVV10 single point, 17 runs: from 7 s (32 atoms, 48 k-points) to 52 s (160 atoms, 9 k-points, cell with vacuum) on 16 vCPUs (AMD EPYC), summing to 7.6 min.", "r²SCAN+rVV10 single point with band energies, 6 runs: from 6 s (32 atoms, 18 k-points, bands at 1 k-point) to 1.9 min (160 atoms, 9 k-points, bands at 17 k-points, cell with vacuum) on 16 vCPUs (AMD EPYC), summing to 5.8 min.", "HSE06 single point with band energies (32 atoms, 18 k-points, bands at 2 k-points): 17 s on 16 vCPUs (AMD EPYC).", "HSE06 single point, 3 runs (4 k-points, cell with vacuum): from 44 s (64 atoms) to 84 s (96 atoms) on 16 vCPUs (AMD EPYC), summing to 2.9 min.", "Together these used 19 vCPU-hours.", "These runs were for 4 cuts of its faces together."]}}